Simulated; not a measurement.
{"formula": "C15H13N5O", "space_group": "P-1", "property": "band gap", "method": {"name": "HSE06, without phonons or spin–orbit coupling, but for the values that name the coupling", "program": "dft", "known_error": "In our tests on crystals of molecules or rare-gas atoms, HSE06's gap was 2 to 4.6 eV narrower than our G₀W₀'s and 3.8 narrower than one measured band gap, though 0.3 above one edge of absorption."}, "notes": ["Coordinates of k are in the reciprocal axes of the conventional cell."], "structure": {"cell": {"a": 7.581, "b": 8.043, "c": 12.6, "alpha": 109.11, "beta": 92.03, "gamma": 115}, "sites": [["C", "2i", 0.0285, 0.0505, 0.1333], ["C", "2i", 0.0972, 0.5939, 0.7412], ["C", "2i", 0.0883, 0.5037, 0.2194], ["C", "2i", 0.19, 0.0683, 0.1632], ["C", "2i", 0.1882, 0.0802, 0.6622], ["C", "2i", 0.2413, 0.3799, 0.4806], ["C", "2i", 0.2432, 0.5158, 0.4589], ["C", "2i", 0.266, 0.4685, 0.9624], ["C", "2i", 0.2583, 0.6832, 0.4325], ["C", "2i", 0.2789, 0.6612, 0.3072], ["C", "2i", 0.3116, 0.8602, 0.3007], ["C", "2i", 0.3573, 0.7478, 0.1039], ["C", "2i", 0.3516, 0.2187, 0.6867], ["C", "2i", 0.3812, 0.0771, 0.1935], ["C", "2i", 0.4547, 0.6107, 0.2813], ["H", "2i", 0.0738, 0.6567, 0.6805], ["H", "2i", 0.0429, 0.9598, 0.6432], ["H", "2i", 0.1149, 0.968, 0.8959], ["H", "2i", 0.1472, 0.4847, 0.6973], ["H", "2i", 0.1331, 0.7131, 0.4523], ["H", "2i", 0.2124, 0.7076, 0.8154], ["H", "2i", 0.1874, 0.3122, 0.9105], ["H", "2i", 0.242, 0.2598, 0.4993], ["H", "2i", 0.3915, 0.8155, 0.4884], ["H", "2i", 0.4327, 0.5167, 0.192], ["H", "2i", 0.4652, 0.1958, 0.2763], ["H", "2i", 0.4535, 0.5201, 0.3302], ["H", "2i", 0.4667, 0.0996, 0.1272], ["O", "2i", 0.2961, 0.9871, 0.3792], ["N", "2i", 0.0699, 0.4501, 0.1097], ["N", "2i", 0.2289, 0.5494, 0.0672], ["N", "2i", 0.3538, 0.8881, 0.201], ["N", "2i", 0.4087, 0.6054, 0.9388], ["N", "2i", 0.4675, 0.7842, 0.0284]], "relaxed_in": "r²SCAN+rVV10", "starting_structure": "a measured one from the Crystallography Open Database"}, "values": {"band_gap_eV": 4.85, "gap_type": "indirect, but nearly direct", "valence_top_at": "zone-boundary point k = (0, 0, 0.5)", "conduction_bottom_at": "zone-boundary point k = (0, 0.5, −0.5)", "least_direct_gap_eV": 4.87, "least_direct_gap_at": "zone-boundary point k = (0, 0, 0.5)", "band_gap_with_spin_orbit_eV": 4.85}, "ground_state": {"method": "r²SCAN+rVV10", "program": "dft", "energy_above_hull_meV_per_atom": 449, "band_gap_eV": 3.9, "magnetic_order": "none"}, "notes_on_the_results": {"notes": ["Spin–orbit coupling doesn't change the gap in r²SCAN on this structure, and so is taken not to change HSE06's.", "The remaining notes are on the crystal's structure and ground state.", "Its volume ends 7% smaller than in the measured structure from which it began. The calculation leaves out thermal and zero-point expansion."]}, "run_times": {"this_property": ["HSE06 single point with band energies (68 atoms, 12 k-points, bands at 6 k-points): 53 s on 32 vCPUs (Intel Xeon).", "r²SCAN single point, 2 runs (68 atoms): 11 s (18 k-points) and 57 s (75 k-points) on 16 vCPUs (Intel Xeon).", "r²SCAN single point with band energies, 2 runs (68 atoms, 18 k-points): 33 s (bands at 45 k-points) and 76 s (bands at 96 k-points) on 16 vCPUs (Intel Xeon).", "r²SCAN+SOC single point with band energies (68 atoms, 18 k-points, with a search for the band edges over many further k-points): 52 s on 16 vCPUs (Intel Xeon).", "Together these used 89 vCPU-minutes.", "Of these, the runs added for a study of the band edges with spin–orbit coupling (methods run: r²SCAN, r²SCAN+SOC) used 61 vCPU-minutes.", "A calculation may also rest on runs that weren't added for it."]}}